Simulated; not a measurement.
{"formula": "LaCo6Ge4", "space_group": "P-6m2", "property": "electric field gradients and quadrupole couplings", "method": {"name": "r²SCAN", "program": "dft", "known_error": "In our tests on 74 crystals, none a known magnet or with a U, 83 quadrupole couplings lay typically 10% from the measured ones, but small ones can be far off, and in four salts with nearly degenerate d orbitals Fe's Mössbauer splittings were mostly 1.6 to 3 times too large."}, "notes": ["The gradients are for atoms at rest. Vzz is the tensor's principal value of largest size. A coupling is the size of eQVzz/h, for the isotope's tabulated quadrupole moment Q (Stone, IAEA, INDC(NDS)-0833, 2021). A site's number counts its element's sites in the structure's order.", "The remaining notes are on the crystal's structure and ground state.", "r²SCAN puts the magnetic metals Cr, Fe and Co too low in energy beside many of their compounds, so one that has been made can seem unstable, most of all where that element is among its competing phases.", "r²SCAN can give a metal moments that are too large, or that the real one lacks, and can choose the wrong order."], "caution": "Some of these results are doubtful; see the notes after them.", "structure": {"cell": {"a": 6.806, "c": 3.825}, "sites": [["La", "1a", 0, 0, 0], ["Co", "3j", 0.5377, 0.4623, 0], ["Co", "3k", 0.2105, 0.7895, 0.5], ["Ge", "1c", "1/3", "2/3", 0], ["Ge", "3k", 0.8026, 0.1974, 0.5]], "relaxed_in": "r²SCAN", "starting_structure": "a guess, made by putting other elements into another crystal's structure, and relaxing or resizing it with learned potentials"}, "values": {"sites": {"La": {"Vzz_1e21_V_per_m2": -5.56, "asymmetry": 0.04, "isotope": "139La", "quadrupole_coupling_size_MHz": 27.7, "highest_NQR_line_MHz": 5.93}, "Co1": {"Vzz_1e21_V_per_m2": 1.09, "asymmetry": 0.98, "isotope": "59Co", "quadrupole_coupling_size_MHz": 11.1, "highest_NQR_line_MHz": 2.12}, "Co2": {"Vzz_1e21_V_per_m2": -2.34, "asymmetry": 0.13, "isotope": "59Co", "quadrupole_coupling_size_MHz": 23.8, "highest_NQR_line_MHz": 5.09}, "Ge1": {"Vzz_1e21_V_per_m2": -1.91, "asymmetry": 0.19, "isotope": "73Ge", "quadrupole_coupling_size_MHz": 9.04, "highest_NQR_line_MHz": 1.5}, "Ge2": {"Vzz_1e21_V_per_m2": 8.6, "asymmetry": 0.2, "isotope": "73Ge", "quadrupole_coupling_size_MHz": 40.7, "highest_NQR_line_MHz": 6.77}}}, "ground_state": {"method": "r²SCAN", "program": "dft", "energy_above_hull_meV_per_atom": 81, "magnetic_order": "antiferromagnetic"}, "notes_on_the_results": {"notes": ["By Löwdin's projections, Co1's d orbitals hold 7.92 electrons, and dxy + dx²−y² − (dxz + dyz)/2 − dz² is 0.00, with z along the axis of Vzz; Co2's d orbitals hold 7.88 electrons, and dxy + dx²−y² − (dxz + dyz)/2 − dz² is −0.01, with z along the axis of Vzz. These counts move charge from anions to cations, so they compare only between sites with like neighbours, and to about 0.03 electron. A positive imbalance makes Vzz more positive, but uneven p orbitals, which aren't counted, often outweigh it.", "At La, Ge1 and Ge2, a coarser mesh of k-points may change the gradient by up to a quarter, or by 0.04 × 10²¹ V/m² where it is small.", "The gradients are those of the magnetic state, whose order, uneven filling of the orbitals or slight distortion can give a site a gradient or an asymmetry that the structure's symmetry forbids. Where it makes a site's atoms differ, the largest is given. Vzz runs from ±0.95 to 1.09 at Co1 and from −2.34 to −2.10 at Co2. An NQR line leaves out the hyperfine field of that order, which would split it.", "Where the asymmetry is near 1, Vzz's sign and axis say little.", "The remaining notes are on the crystal's structure and ground state.", "A non-collinear magnetic order, of which none was calculated, is likely to be lower.", "In its magnetic order, a distortion strains the crystal by up to 0.3% and shifts atoms by up to 0.02 Å, which is averaged out in the structure that is given."]}, "run_times": {"this_property": ["r²SCAN single point with electric field gradients, 2 runs (22 atoms, spin-polarised): 2.9 min (300 k-points) and 5.0 min (600 k-points) on 16 vCPUs (AMD EPYC).", "r²SCAN single point (22 atoms, 300 k-points, spin-polarised): 3.4 min on 16 vCPUs (AMD EPYC).", "Together these used 3.0 vCPU-hours."]}}